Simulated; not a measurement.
{"formula": "C7H8AgN5O3", "space_group": "P-1", "property": "refractive index and optical absorption", "method": {"name": "r²SCAN+rVV10 by independent particles, moved to HSE06's gap, without excitons, local fields, phonons or spin–orbit coupling", "program": "dft", "known_error": "In our tests on 54 crystals with direct gaps over 1.2 eV, it missed the refractive index measured below the gap by 3% on average, while Abbe numbers were about a quarter too high, and absorption near the edge was often only half the measured."}, "notes": ["Local fields would lower the index and the absorption most for light polarised perpendicular to its chains.", "The onsets share the error of HSE06's gap. In our tests on 80 compounds of Cu or Ag, HSE06 missed the measured gap by 0.35 eV on average, and was usually too narrow.", "Coordinates of k are in the reciprocal axes of the conventional cell.", "The remaining notes are on the crystal's structure and ground state.", "r²SCAN+rVV10 puts Cu's and Ag's filled d levels too high, so such a compound's gap is typically 0.6 to 1.1 eV too narrow, and can close."], "caution": "The crystal's structure or ground state is in some doubt; see the notes after the results.", "structure": {"cell": {"a": 4.828, "b": 9.509, "c": 10.373, "alpha": 103.48, "beta": 101.58, "gamma": 97.95}, "sites": [["Ag", "2i", 0.1575, 0.4451, 0.3955], ["C", "2i", 0.0751, 0.2719, 0.6162], ["C", "2i", 0.0291, 0.7712, 0.1498], ["C", "2i", 0.1257, 0.1361, 0.7851], ["C", "2i", 0.1279, 0.6599, 0.2045], ["C", "2i", 0.2465, 0.0178, 0.8323], ["C", "2i", 0.3117, 0.1597, 0.4885], ["C", "2i", 0.29, 0.5575, 0.1338], ["O", "2i", 0.3345, 0.7066, 0.8835], ["O", "2i", 0.2764, 0.1906, 0.1606], ["O", "2i", 0.4088, 0.6401, 0.6799], ["N", "2i", 0.0746, 0.6384, 0.321], ["N", "2i", 0.1696, 0.1604, 0.666], ["N", "2i", 0.1672, 0.2724, 0.5033], ["N", "2i", 0.32, 0.0874, 0.5835], ["N", "2i", 0.4895, 0.7203, 0.8028], ["H", "2i", 0.0702, 0.7837, 0.0538], ["H", "2i", 0.1337, 0.9103, 0.7641], ["H", "2i", 0.2235, 0.0225, 0.9351], ["H", "2i", 0.1581, 0.4463, 0.0997], ["H", "2i", 0.4736, 0.0284, 0.8303], ["H", "2i", 0.3446, 0.5899, 0.0467], ["H", "2i", 0.4153, 0.1305, 0.4057], ["H", "2i", 0.4849, 0.5513, 0.2051]], "relaxed_in": "r²SCAN+rVV10", "starting_structure": "a measured one from the Crystallography Open Database"}, "values": {"refractive_index_at_long_wavelengths": 1.81, "electronic_permittivity": 3.29, "refractive_index_at_589_nm": 1.86, "refractive_index_at_589_nm_by_polarisation": {"at 46° from a": 1.65, "at 24° from b": 1.88, "at 38° from c": 2.02}, "birefringence_at_long_wavelengths": 0.333, "birefringence_at_589_nm": 0.368, "abbe_number": 25, "onset_of_direct_absorption_at_1_per_μm_eV": 4.09, "onset_above_band_gap_eV": 0.78, "onset_of_direct_absorption_at_10_per_μm_eV": 4.7, "direct_absorption_at_589_nm_per_μm": 0, "efficiency_of_an_ideal_solar_cell_0.5_μm_thick_by_direct_absorption_percent": 0.8}, "ground_state": {"method": "r²SCAN+rVV10", "program": "dft", "energy_above_hull_meV_per_atom": 370, "magnetic_order": "none"}, "notes_on_the_results": {"notes": ["Every transition is moved up by 1.20 eV, which makes the least direct gap 3.32 eV, as in HSE06. That is also its band gap, to within 0.02 eV.", "The transition across r²SCAN+rVV10's least direct gap, at a point near k = (−0.39, 0.04, 0.45), is weak: its Kane energy 2|p|²/m is 0.01 eV, as a mean over polarisations. The first transition at that point whose mean Kane energy is 1 eV or more lies 2.19 eV higher.", "Direct absorption that is under 1 per μm, but can still matter in a thick piece, begins at the least direct gap of 3.32 eV.", "Some polarisation reaches 1 per μm at 3.34 eV, and each has done so by 4.50 eV. But they don't all reach it at once until 4.65 eV.", "Up to 10 eV, the mean ε₂, smoothed by 0.1 eV, has peaks of 1.9 at 4.8 eV, 3.8 at 5.6 eV and 4.2 at 6.7 eV.", "The remaining notes are on the crystal's structure and ground state.", "The crystal's relaxation moved far from the starting structure.", "Its volume ends 7% smaller than in the measured structure from which it began. The calculation leaves out thermal and zero-point expansion."]}, "run_times": {"this_property": ["HSE06 single point with band energies (48 atoms, 20 k-points, bands at 9 k-points): 65 s on 16 vCPUs (Intel Xeon).", "r²SCAN+rVV10 single point with independent-particle optics (48 atoms, 48 k-points, 210 bands, k·p interpolation between the k-points): 47 s on 16 vCPUs (Intel Xeon).", "r²SCAN+rVV10 single point with independent-particle optics (48 atoms, 48 k-points, 1 k-point for the optics, 62 empty bands): 40 s on 16 vCPUs (Intel Xeon).", "Together these used 41 vCPU-minutes."]}}